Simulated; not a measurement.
{"material": "Al3Ni", "structure_type": "space group Pnma", "space_group": "Pnma (62)", "method": "Plane-wave PAW DFT, on a perfect, fully ordered crystal. r²SCAN, PBEsol and RPBE each relaxed it at 0 K within its space group, and searched its primitive cell for a lower electronic or magnetic state. Each keeps its own lattice. The main method is r²SCAN, whose lattice and moments any further method takes, with no such search. Spin–orbit coupling is left out unless it's named. The linearised Boltzmann equation was solved with harmonic phonons and their couplings from density-functional perturbation theory. It leaves out thermal expansion, anharmonicity, defects, and scattering by other electrons or by spins. A mean resistivity is that of the mean conductivity. A mean free path is the Fermi surface's ρλ over the resistivity, unless it's weighted by the current.", "lab_check": "This method missed its lab check. At room temperature the main method differed from the measured phonon-limited resistivities of 10 compounds by a factor of 1.6 on average (7 too low). Studies of one compound can differ by 70%. It differed from 16 less certain values, most of which include defects' resistance, by a factor of 1.9 on average (15 too low).", "conventional_cell_by_method": {"r²SCAN": {"a_A": 6.5829, "b_A": 7.3076, "c_A": 4.7676}, "PBEsol": {"a_A": 6.5696, "b_A": 7.3145, "c_A": 4.7794}, "RPBE": {"a_A": 6.667, "b_A": 7.4381, "c_A": 4.8545}}, "primitive_cell_in_r²SCAN": {"vectors_A": [[6.5829, 0.0, 0.0], [0.0, 7.3076, 0.0], [0.0, 0.0, 4.7676]], "fractional_sites": [["Al", 0.0093, 0.25, 0.916], ["Al", 0.1707, 0.4435, 0.3653], ["Al", 0.1707, 0.0565, 0.3653], ["Al", 0.3293, 0.5565, 0.8653], ["Al", 0.6707, 0.4435, 0.1347], ["Al", 0.8293, 0.9435, 0.6347], ["Al", 0.6707, 0.0565, 0.1347], ["Al", 0.8293, 0.5565, 0.6347], ["Al", 0.3293, 0.9435, 0.8653], ["Al", 0.5093, 0.25, 0.584], ["Al", 0.9907, 0.75, 0.084], ["Al", 0.4907, 0.75, 0.416], ["Ni", 0.8702, 0.25, 0.4439], ["Ni", 0.3702, 0.25, 0.0561], ["Ni", 0.1298, 0.75, 0.5561], ["Ni", 0.6298, 0.75, 0.9439]]}, "by_method": {"r²SCAN": {"resistivity_uohm_cm": {"295 K": {"along a": 14.4, "along b": 12.1, "along c": 14.7, "mean": 13.6}, "373 K": {"along a": 18.8, "along b": 15.8, "along c": 19.2, "mean": 17.8}, "673 K": {"along a": 34.7, "along b": 29.0, "along c": 35.6, "mean": 32.8}}, "at_295_K": {"mean_free_path_nm": {"along a": 12.6, "along b": 10.3, "along c": 10.9}, "current_weighted_mean_free_path_nm": {"along a": 14.8, "along b": 11.6, "along c": 12.2}}, "on_the_0_K_Fermi_surface": {"electron_phonon_coupling": 0.328, "transport_coupling": {"along a": 0.305, "along b": 0.341, "along c": 0.318}, "log_mean_phonon_meV": 23.7, "squared_plasma_energy_eV2": {"along a": 22.0, "along b": 29.5, "along c": 22.5}}}, "PBEsol": {"resistivity_uohm_cm": {"295 K": {"along a": 13.7, "along b": 10.8, "along c": 13.8, "mean": 12.6}, "373 K": {"along a": 17.8, "along b": 14.1, "along c": 18.0, "mean": 16.4}, "673 K": {"along a": 32.8, "along b": 26.0, "along c": 33.3, "mean": 30.3}}, "at_295_K": {"mean_free_path_nm": {"along a": 13.2, "along b": 11.1, "along c": 11.3}, "current_weighted_mean_free_path_nm": {"along a": 15.3, "along b": 12.5, "along c": 12.7}}, "on_the_0_K_Fermi_surface": {"electron_phonon_coupling": 0.306, "transport_coupling": {"along a": 0.286, "along b": 0.31, "along c": 0.297}, "log_mean_phonon_meV": 23.7, "squared_plasma_energy_eV2": {"along a": 21.5, "along b": 29.6, "along c": 22.3}}}, "RPBE": {"resistivity_uohm_cm": {"295 K": {"along a": 15.2, "along b": 11.8, "along c": 14.9, "mean": 13.8}, "373 K": {"along a": 19.7, "along b": 15.3, "along c": 19.5, "mean": 17.9}, "673 K": {"along a": 36.2, "along b": 28.2, "along c": 36.1, "mean": 33.1}}, "at_295_K": {"mean_free_path_nm": {"along a": 12.2, "along b": 10.4, "along c": 10.6}, "current_weighted_mean_free_path_nm": {"along a": 14.2, "along b": 11.8, "along c": 11.9}}, "on_the_0_K_Fermi_surface": {"electron_phonon_coupling": 0.324, "transport_coupling": {"along a": 0.3, "along b": 0.327, "along c": 0.315}, "log_mean_phonon_meV": 22.5, "squared_plasma_energy_eV2": {"along a": 20.3, "along b": 28.7, "along c": 21.7}}}}, "mean_resistivity_at_295_K": {"range_across_methods_as_percent_of_their_mean": 8.7, "over_copper's_in_the_same_functional": {"r²SCAN": 8.23, "PBEsol": 7.77, "RPBE": 7.37}}, "convergence_in_r²SCAN_at_295_K": {"meshes": {"electrons": [8, 8, 12], "phonons": [2, 2, 3], "scattering": [8, 8, 12]}, "compared_with": "only a scattering mesh of half the divisions", "largest_change_of_the_resistivity_along_an_axis_percent": 0.7}, "run_times": ["r²SCAN relaxation of the crystal, with a search for lower electronic states, in the DFT code (16 atoms): 217 s on 16 vCPUs (AMD EPYC).", "PBEsol relaxation of the crystal, with a search for lower electronic states, in the DFT code (16 atoms): 131 s on 32 vCPUs (AMD EPYC).", "RPBE relaxation of the crystal, with a search for lower electronic states, in the DFT code (16 atoms): 116 s on 32 vCPUs (AMD EPYC).", "r²SCAN phonons and phonon-limited resistivity, in the DFT code, 2 runs (16 atoms): 2,173 to 3,124 s each on 32 vCPUs (AMD EPYC).", "PBEsol phonons and phonon-limited resistivity, in the DFT code, 2 runs (16 atoms): 1,562 to 2,177 s each on 32 vCPUs (AMD EPYC).", "RPBE phonons and phonon-limited resistivity, in the DFT code, 2 runs (16 atoms): 1,588 to 2,142 s each on 32 vCPUs (AMD EPYC)."]}